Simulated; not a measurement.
{"material": "ZrRu on AlN(0001)", "family": "contacts to nitride semiconductors", "design": {"semiconductor": "AlN", "face": "(0001)", "contact": "ZrRu"}, "name": "ZrRu on AlN(0001)", "semiconductor": "AlN", "semiconductor_face": "(0001)", "contact": "ZrRu", "contact_structure": "relaxed from COD 1539013", "contact_space_group": "Pm-3m", "spin": "none, so any magnetic order is left out", "terminating_element": null, "segregated_element": null, "method": "Periodic cells of alternating semiconductor and contact, each with two interfaces and its own orientation of the contact, which takes the strain. The learned potential PET-MAD chose each cell's endings and arrangement. Our DFT code then relaxed all but the semiconductor's middle in r²SCAN (PAW, 480 eV). A barrier joins r²SCAN's Fermi level to the bulk's HSE06 band edges through the electrostatic potential in that middle, with spin–orbit coupling in the valence edge. It is the named face's, and the interface energy is the mean of that face's and the opposite one's. The interface energy is against the bulk semiconductor and the strained contact, whose strain energy is the learned potential's, at the chemical potentials given, which are in the middle of any range that is left free, and against the pure element for any added atoms. That with no reservoir has each cell at the potentials that favour it least, of those that the two crystals allow. A relaxation has settled once its forces are under 0.12 eV/Å and the next step promises under 0.03 eV, or once they are under 0.35 eV/Å and two steps have gained under 0.03 eV.", "check_against_measurements": {"summary": "This method failed its comparison with measurements on such contacts. Against published electron barriers of 13 contacts on GaN and AlN, it was 1.16 eV off (root mean square), though studies of n-type and p-type layers differ by more than that among themselves. Within one study, the difference between two contacts was 1.00 eV off, which is worse than the 0.42 eV of predicting none. AlGaN₂, BN, most compounds and interface energies are unchecked. That comparison came before the search was made to favour stoichiometric faces, and a rerun of most of its cases was still worse than predicting none. The calculated gaps of GaN and AlN are 3.15 and 5.61 eV, against a measured 3.43 (Liu et al., MRS Proceedings) and 6.02 (Physical Review B 82, 075208, 2010). So these values are this method's, and aren't known to be a real contact's.", "properties": {}}, "notes": ["on this polar face the barrier is rough, as the potential's slope in the semiconductor's middle is followed in a straight line to the face", "every interface is clean and at 0 K; the search lets the outer 3 to 4 Å of each crystal mix, which for a reactive metal can take up most or all of the contact, as that may be only 11 Å thick", "the search is short and can miss the lowest arrangement, and the barriers have no image lowering or band bending", "the k-mesh is shifted to leave out the zone's centre, so states at a band's very edge aren't sampled; a negative barrier means that the Fermi level lies in the band, and its size is rough", "VASP supplied the band edges' small steps from the k-mesh to the true extrema, and the spin–orbit shift", "in choosing the cells, any more or less N than a stoichiometric face has was priced at whichever end of the semiconductor's range of chemical potentials favours it least", "the search could add or remove outer atoms, so the element that meets the contact needn't be the one that usually ends this face"], "electron_barrier_eV": 2.5, "hole_barrier_eV": 3.1, "hse06_band_gap_eV": 5.61, "interface_energy_J_per_m2": 2.52, "interface_energy_with_no_reservoir_J_per_m2": 2.73, "values_are": "means over the cells", "cells_without_a_result": 0, "barrier_standard_error_eV": 0.29, "barrier_standard_error_is": "from these cells' scatter", "chemical_potentials_against_the_elements_eV": {"Al": -1.63, "N": -1.63, "Zr": -0.73, "Ru": -0.73}, "cells": [{"contact_face": "(111)", "contact_strains_percent": [1.1, 1.1], "area_angstrom2": 75.2, "formula": "Al81N81Ru25Zr27", "electron_barrier_eV": 2.89, "hole_barrier_eV": 2.72, "interface_energy_J_per_m2": 2.48, "rough_electron_barrier_at_the_opposite_face_eV": 2.47, "k_mesh": [4, 4, 1], "largest_force_eV_per_angstrom": 0.023, "relaxation_settled": true, "thickest_mixed_layer_angstrom": 1.4, "contact_atoms": 52, "contact_atoms_over_3.6_angstrom_from_the_semiconductors": 35, "structure_from_the_learned_potential": {"lattice_angstrom": [[9.318, 0.0, 0.0], [-4.659, 8.069, 0.0], [-0.884, 2.365, 35.516]], "species": ["Ru", "Ru", "Ru", "Ru", "Zr", "Zr", "Zr", "Zr", "Ru", "Ru", "Ru", "Ru", "Zr", "Zr", "Zr", "Zr", "Zr", "Ru", "N", "N", "N", "N", "N", "N", "N", "N", "N", "Al", "Al", "Al", "Al", "Al", "Al", "Al", "Al", "Al", "N", "N", "N", "N", "N", "N", "N", "N", "N", "Al", "Al", "Al", "Al", "Al", "Al", "Al", "Al", "Al", "N", "N", "N", "N", "N", "N", "N", "N", "N", "Al", "Al", "Al", "Al", "Al", "Al", "Al", "Al", "Al", "N", "N", "N", "N", "N", "N", "N", "N", "N", "Al", "Al", "Al", "Al", "Al", "Al", "Al", "Al", "Al", "N", "N", "N", "N", "N", "N", "N", "N", "N", "Al", "Al", "Al", "Al", "Al", "Al", "Al", "Al", "Al", "N", "N", "N", "N", "N", "N", "N", "N", "N", "Al", "Al", "Al", "Al", "Al", "Al", "Al", "Al", "Al", "N", "N", "N", "N", "N", "N", "N", "N", "N", "Al", "Al", "Al", "Al", "Al", "Al", "Al", "Al", "Al", "N", "N", "N", "N", "N", "N", "N", "N", "N", "Al", "Al", "Al", "Al", "Al", "Al", "Al", "Al", "Al", "N", "N", "N", "N", "N", "N", "N", "N", "N", "Al", "Al", "Al", "Al", "Al", "Al", "Al", "Al", "Zr", "Zr", "Al", "Ru", "Ru", "Ru", "Ru", "Zr", "Zr", "Zr", "Zr", "Ru", "Ru", "Ru", "Ru", "Zr", "Zr", "Zr", "Zr", "Ru", "Ru", "Ru", "Ru", "Zr", "Zr", "Zr", "Zr", "Ru", "Ru", "Ru", "Ru", "Zr", "Zr", "Zr", "Zr"], "cartesian_positions_angstrom": [[0.232, 0.754, -15.401], [2.564, 4.792, -15.4], [-2.093, 4.786, -15.407], [4.894, 0.755, -15.389], [-2.074, 7.538, -14.512], [4.857, 3.4, -14.51], [2.601, 7.458, -14.454], [0.13, 3.506, -14.357], [4.932, 6.117, -13.654], [2.521, 2.128, -13.635], [7.187, 1.939, -13.627], [0.35, 6.249, -13.628], [0.244, 0.63, -12.501], [2.677, 4.84, -12.502], [5.13, 0.622, -12.295], [-1.445, 6.136, -11.843], [6.389, 3.555, -11.84], [-0.196, 3.692, -11.816], [-1.481, 7.961, -10.392], [4.785, 2.675, -10.392], [3.061, 5.349, -10.357], [-0.0, 0.048, -10.354], [6.152, 0.032, -10.315], [1.522, 2.703, -10.282], [-3.045, 5.34, -10.258], [-1.58, 2.752, -10.179], [-0.07, 5.369, -10.181], [3.114, 1.784, -9.864], [3.082, 7.182, -9.819], [4.621, 4.497, -9.7], [-3.14, 7.193, -9.699], [0.001, 1.814, -9.641], [1.532, 4.466, -9.643], [0.055, 7.167, -9.58], [6.241, 1.744, -9.578], [-1.543, 4.476, -9.438], [3.121, 1.783, -7.895], [3.103, 7.173, -7.865], [4.652, 4.482, -7.817], [-3.11, 7.178, -7.816], [-0.008, 1.792, -7.763], [1.548, 4.488, -7.764], [6.22, 1.785, -7.729], [0.009, 7.168, -7.73], [-1.558, 4.485, -7.624], [1.572, 2.677, -7.207], [4.644, 8.063, -7.195], [3.102, 5.393, -7.195], [4.642, 2.684, -7.193], [3.101, 0.015, -7.193], [1.575, 8.055, -7.152], [6.184, 5.394, -7.145], [7.77, 2.673, -7.106], [0.016, 5.381, -7.106], [-0.004, -0.006, -5.299], [-1.552, 2.682, -5.242], [-3.12, 5.386, -5.268], [3.102, 0.005, -5.298], [1.562, 2.684, -5.304], [0.007, 5.381, -5.242], [6.219, -0.006, -5.274], [4.651, 2.689, -5.298], [3.108, 5.384, -5.299], [3.11, 7.169, -4.67], [6.206, 1.79, -4.67], [4.651, 4.482, -4.674], [-3.11, 7.179, -4.674], [0.009, 1.788, -4.675], [-1.558, 4.485, -4.668], [-0.002, 7.178, -4.67], [3.104, 1.793, -4.675], [1.561, 4.476, -4.675], [3.106, 7.173, -2.781], [6.212, 1.793, -2.781], [4.659, 4.483, -2.781], [-3.106, 7.173, -2.781], [0.0, 1.793, -2.781], [-1.553, 4.483, -2.781], [0.0, 7.173, -2.781], [3.106, 1.793, -2.781], [1.553, 4.483, -2.781], [0.0, 0.0, -2.193], [-1.553, 2.69, -2.193], [-3.106, 5.38, -2.193], [3.106, 0.0, -2.193], [1.553, 2.69, -2.193], [0.0, 5.38, -2.193], [6.212, 0.0, -2.193], [4.659, 2.69, -2.193], [3.106, 5.38, -2.193], [0.0, 0.0, -0.294], [-1.553, 2.69, -0.294], [-3.106, 5.38, -0.294], [3.106, 0.0, -0.294], [1.553, 2.69, -0.294], [0.0, 5.38, -0.294], [6.212, 0.0, -0.294], [4.659, 2.69, -0.294], [3.106, 5.38, -0.294], [3.106, 7.173, 0.294], [6.212, 1.793, 0.294], [4.659, 4.483, 0.294], [-3.106, 7.173, 0.294], [0.0, 1.793, 0.294], [-1.553, 4.483, 0.294], [0.0, 7.173, 0.294], [3.106, 1.793, 0.294], [1.553, 4.483, 0.294], [3.106, 7.173, 2.193], [6.212, 1.793, 2.193], [4.659, 4.483, 2.193], [-3.106, 7.173, 2.193], [0.0, 1.793, 2.193], [-1.553, 4.483, 2.193], [0.0, 7.173, 2.193], [3.106, 1.793, 2.193], [1.553, 4.483, 2.193], [0.0, 0.0, 2.781], [-1.553, 2.69, 2.781], [-3.106, 5.38, 2.781], [3.106, 0.0, 2.781], [1.553, 2.69, 2.781], [0.0, 5.38, 2.781], [6.212, 0.0, 2.781], [4.659, 2.69, 2.781], [3.106, 5.38, 2.781], [-0.002, -0.002, 4.677], [-1.563, 2.685, 4.693], [-3.108, 5.378, 4.691], [3.109, 0.0, 4.686], [1.554, 2.678, 4.695], [-0.006, 5.386, 4.679], [6.211, 0.012, 4.689], [4.664, 2.689, 4.7], [3.116, 5.386, 4.691], [3.103, 7.189, 5.265], [6.208, 1.793, 5.306], [4.665, 4.478, 5.275], [-3.108, 7.177, 5.252], [-0.014, 1.782, 5.259], [-1.554, 4.478, 5.26], [0.006, 7.181, 5.266], [3.119, 1.786, 5.271], [1.551, 4.487, 5.22], [1.551, 4.488, 7.1], [-3.109, 7.18, 7.148], [-0.022, 1.775, 7.167], [-1.548, 4.478, 7.169], [3.1, 7.199, 7.172], [0.015, 7.184, 7.174], [3.126, 1.781, 7.202], [4.666, 4.48, 7.213], [6.2, 1.8, 7.262], [1.54, 2.697, 7.632], [3.079, 5.399, 7.669], [0.016, 5.385, 7.692], [-3.082, 5.408, 7.729], [-1.557, 8.033, 7.754], [-1.544, 2.697, 7.785], [4.668, 8.052, 7.773], [4.648, 2.697, 7.818], [1.554, 8.062, 7.83], [1.519, 2.712, 9.498], [3.033, 5.408, 9.55], [0.048, 5.374, 9.584], [-3.06, 5.416, 9.625], [-1.546, 8.007, 9.655], [4.655, 8.044, 9.694], [-1.521, 2.712, 9.74], [1.553, 8.044, 9.796], [4.583, 2.742, 9.869], [4.636, 4.702, 10.13], [2.923, 1.7, 10.142], [1.55, 4.453, 10.177], [0.083, 1.761, 10.22], [-1.507, 4.572, 10.249], [-0.018, 7.1, 10.356], [3.125, 7.112, 10.376], [6.263, 1.77, 10.421], [-3.106, 7.152, 10.959], [4.161, 2.998, 12.194], [-0.711, 3.092, 12.334], [1.63, 1.876, 12.629], [4.017, 5.703, 12.646], [-0.672, 5.666, 12.661], [6.373, 1.84, 12.962], [8.608, 0.361, 13.402], [4.036, 0.243, 13.445], [1.648, 4.583, 13.475], [6.396, 4.578, 13.518], [-2.996, 7.188, 14.424], [1.678, 7.158, 14.563], [3.985, 3.109, 14.682], [-0.63, 3.103, 14.703], [1.666, 1.743, 15.344], [-0.642, 5.801, 15.422], [6.34, 1.768, 15.497], [4.009, 5.836, 15.392], [3.992, 0.405, 16.358], [1.676, 4.481, 16.392], [8.677, 0.408, 16.36], [6.336, 4.493, 16.385], [-0.62, 3.115, 17.346], [-2.98, 7.161, 17.301], [3.967, 3.136, 17.326], [1.688, 7.138, 17.309], [1.688, 1.776, 18.258], [-0.658, 5.816, 18.249], [6.332, 1.773, 18.254], [4.006, 5.803, 18.261], [6.346, 4.469, 19.182], [8.69, 0.412, 19.233], [1.624, 4.508, 19.248], [4.013, 0.42, 19.18]]}, "structure_relaxed_in_r2scan": {"lattice_angstrom": [[9.318, 0.0, 0.0], [-4.659, 8.069, 0.0], [-0.926, 2.359, 35.514]], "species": ["Ru", "Ru", "Ru", "Ru", "Zr", "Zr", "Zr", "Zr", "Ru", "Ru", "Ru", "Ru", "Zr", "Zr", "Zr", "Zr", "Zr", "Ru", "N", "N", "N", "N", "N", "N", "N", "N", "N", "Al", "Al", "Al", "Al", "Al", "Al", "Al", "Al", "Al", "N", "N", "N", "N", "N", "N", "N", "N", "N", "Al", "Al", "Al", "Al", "Al", "Al", "Al", "Al", "Al", "N", "N", "N", "N", "N", "N", "N", "N", "N", "Al", "Al", "Al", "Al", "Al", "Al", "Al", "Al", "Al", "N", "N", "N", "N", "N", "N", "N", "N", "N", "Al", "Al", "Al", "Al", "Al", "Al", "Al", "Al", "Al", "N", "N", "N", "N", "N", "N", "N", "N", "N", "Al", "Al", "Al", "Al", "Al", "Al", "Al", "Al", "Al", "N", "N", "N", "N", "N", "N", "N", "N", "N", "Al", "Al", "Al", "Al", "Al", "Al", "Al", "Al", "Al", "N", "N", "N", "N", "N", "N", "N", "N", "N", "Al", "Al", "Al", "Al", "Al", "Al", "Al", "Al", "Al", "N", "N", "N", "N", "N", "N", "N", "N", "N", "Al", "Al", "Al", "Al", "Al", "Al", "Al", "Al", "Al", "N", "N", "N", "N", "N", "N", "N", "N", "N", "Al", "Al", "Al", "Al", "Al", "Al", "Al", "Al", "Zr", "Zr", "Al", "Ru", "Ru", "Ru", "Ru", "Zr", "Zr", "Zr", "Zr", "Ru", "Ru", "Ru", "Ru", "Zr", "Zr", "Zr", "Zr", "Ru", "Ru", "Ru", "Ru", "Zr", "Zr", "Zr", "Zr", "Ru", "Ru", "Ru", "Ru", "Zr", "Zr", "Zr", "Zr"], "cartesian_positions_angstrom": [[0.294, 0.741, -15.387], [2.61, 4.756, -15.396], [-2.039, 4.763, -15.421], [4.961, 0.721, -15.394], [-2.022, 7.501, -14.516], [4.914, 3.381, -14.515], [2.665, 7.424, -14.429], [0.19, 3.48, -14.336], [4.989, 6.085, -13.633], [2.61, 2.08, -13.634], [7.217, 1.927, -13.637], [0.384, 6.234, -13.64], [0.302, 0.575, -12.494], [2.753, 4.834, -12.49], [5.164, 0.603, -12.348], [-1.455, 6.15, -11.85], [6.367, 3.561, -11.848], [-0.23, 3.72, -11.787], [-1.49, 7.966, -10.338], [4.78, 2.687, -10.336], [3.064, 5.345, -10.347], [0.01, 0.054, -10.348], [6.15, 0.036, -10.301], [1.529, 2.704, -10.233], [-3.054, 5.349, -10.229], [-1.574, 2.762, -10.153], [-0.074, 5.361, -10.153], [3.125, 1.782, -9.853], [3.081, 7.188, -9.848], [4.622, 4.5, -9.687], [-3.138, 7.196, -9.688], [0.002, 1.813, -9.644], [1.536, 4.472, -9.642], [0.051, 7.172, -9.587], [6.238, 1.748, -9.586], [-1.562, 4.488, -9.438], [3.121, 1.784, -7.861], [3.103, 7.174, -7.852], [4.649, 4.486, -7.787], [-3.113, 7.179, -7.788], [-0.009, 1.792, -7.748], [1.549, 4.491, -7.747], [6.223, 1.788, -7.716], [0.009, 7.166, -7.717], [-1.563, 4.488, -7.613], [1.574, 2.678, -7.213], [4.641, 8.064, -7.196], [3.102, 5.398, -7.196], [4.644, 2.684, -7.196], [3.103, 0.015, -7.196], [1.575, 8.056, -7.165], [6.182, 5.397, -7.145], [7.77, 2.675, -7.115], [0.016, 5.382, -7.115], [-0.006, -0.004, -5.287], [-1.552, 2.683, -5.237], [-3.121, 5.388, -5.256], [3.101, 0.004, -5.287], [1.561, 2.685, -5.293], [0.006, 5.382, -5.237], [6.22, -0.004, -5.268], [4.653, 2.692, -5.286], [3.106, 5.386, -5.287], [3.109, 7.171, -4.675], [6.206, 1.791, -4.679], [4.65, 4.483, -4.68], [-3.11, 7.18, -4.68], [0.008, 1.789, -4.682], [-1.558, 4.486, -4.677], [-0.0, 7.179, -4.679], [3.105, 1.793, -4.683], [1.56, 4.478, -4.683], [3.106, 7.173, -2.781], [6.212, 1.793, -2.781], [4.659, 4.483, -2.781], [-3.106, 7.173, -2.781], [0.0, 1.793, -2.781], [-1.553, 4.483, -2.781], [0.0, 7.173, -2.781], [3.106, 1.793, -2.781], [1.553, 4.483, -2.781], [0.0, 0.0, -2.193], [-1.553, 2.69, -2.193], [-3.106, 5.38, -2.193], [3.106, 0.0, -2.193], [1.553, 2.69, -2.193], [0.0, 5.38, -2.193], [6.212, 0.0, -2.193], [4.659, 2.69, -2.193], [3.106, 5.38, -2.193], [0.0, 0.0, -0.294], [-1.553, 2.69, -0.294], [-3.106, 5.38, -0.294], [3.106, 0.0, -0.294], [1.553, 2.69, -0.294], [0.0, 5.38, -0.294], [6.212, 0.0, -0.294], [4.659, 2.69, -0.294], [3.106, 5.38, -0.294], [3.106, 7.173, 0.294], [6.212, 1.793, 0.294], [4.659, 4.483, 0.294], [-3.106, 7.173, 0.294], [0.0, 1.793, 0.294], [-1.553, 4.483, 0.294], [0.0, 7.173, 0.294], [3.106, 1.793, 0.294], [1.553, 4.483, 0.294], [3.106, 7.173, 2.193], [6.212, 1.793, 2.193], [4.659, 4.483, 2.193], [-3.106, 7.173, 2.193], [0.0, 1.793, 2.193], [-1.553, 4.483, 2.193], [0.0, 7.173, 2.193], [3.106, 1.793, 2.193], [1.553, 4.483, 2.193], [0.0, 0.0, 2.781], [-1.553, 2.69, 2.781], [-3.106, 5.38, 2.781], [3.106, 0.0, 2.781], [1.553, 2.69, 2.781], [0.0, 5.38, 2.781], [6.212, 0.0, 2.781], [4.659, 2.69, 2.781], [3.106, 5.38, 2.781], [-0.002, -0.001, 4.669], [-1.563, 2.687, 4.686], [-3.108, 5.378, 4.681], [3.108, 0.002, 4.678], [1.555, 2.679, 4.683], [-0.007, 5.386, 4.67], [6.212, 0.013, 4.681], [4.664, 2.69, 4.691], [3.117, 5.386, 4.679], [3.102, 7.188, 5.271], [6.207, 1.794, 5.316], [4.664, 4.479, 5.286], [-3.108, 7.176, 5.26], [-0.014, 1.784, 5.266], [-1.555, 4.48, 5.27], [0.007, 7.183, 5.272], [3.12, 1.788, 5.28], [1.552, 4.488, 5.225], [1.552, 4.49, 7.091], [-3.109, 7.178, 7.146], [-0.022, 1.778, 7.16], [-1.55, 4.481, 7.168], [3.099, 7.198, 7.164], [0.014, 7.186, 7.164], [3.125, 1.785, 7.195], [4.664, 4.48, 7.208], [6.2, 1.8, 7.254], [1.538, 2.704, 7.653], [3.077, 5.4, 7.696], [0.019, 5.386, 7.71], [-3.085, 5.406, 7.758], [-1.555, 8.035, 7.768], [-1.545, 2.698, 7.804], [4.665, 8.052, 7.783], [4.65, 2.697, 7.847], [1.554, 8.06, 7.849], [1.516, 2.719, 9.501], [3.037, 5.411, 9.558], [0.05, 5.378, 9.572], [-3.068, 5.405, 9.646], [-1.543, 8.012, 9.655], [4.653, 8.043, 9.686], [-1.525, 2.71, 9.736], [1.553, 8.041, 9.783], [4.584, 2.733, 9.874], [4.629, 4.696, 10.171], [2.914, 1.702, 10.151], [1.55, 4.459, 10.222], [0.082, 1.757, 10.22], [-1.495, 4.576, 10.266], [-0.017, 7.094, 10.381], [3.126, 7.115, 10.396], [6.268, 1.755, 10.453], [-3.095, 7.159, 10.943], [4.128, 2.976, 12.192], [-0.742, 3.051, 12.337], [1.64, 1.834, 12.649], [4.018, 5.661, 12.672], [-0.668, 5.636, 12.702], [6.355, 1.836, 12.988], [8.587, 0.331, 13.384], [4.043, 0.207, 13.458], [1.636, 4.533, 13.495], [6.386, 4.556, 13.529], [-3.008, 7.172, 14.494], [1.685, 7.12, 14.6], [3.99, 3.09, 14.723], [-0.617, 3.08, 14.723], [1.676, 1.72, 15.382], [-0.641, 5.776, 15.476], [6.337, 1.75, 15.534], [4.007, 5.804, 15.416], [4.005, 0.39, 16.393], [1.679, 4.442, 16.414], [8.681, 0.398, 16.396], [6.344, 4.453, 16.418], [-0.614, 3.082, 17.368], [-2.976, 7.133, 17.315], [3.976, 3.106, 17.361], [1.704, 7.114, 17.314], [1.7, 1.75, 18.261], [-0.648, 5.785, 18.259], [6.348, 1.746, 18.281], [4.015, 5.769, 18.255], [6.362, 4.433, 19.183], [8.703, 0.378, 19.222], [1.638, 4.474, 19.247], [4.036, 0.384, 19.172]]}}, {"contact_face": "(110)", "contact_strains_percent": [4.2, -6.6], "area_angstrom2": 58.5, "formula": "Al63N63Ru23Zr24", "electron_barrier_eV": 2.68, "hole_barrier_eV": 2.93, "interface_energy_J_per_m2": 2.23, "rough_electron_barrier_at_the_opposite_face_eV": 2.43, "k_mesh": [6, 4, 1], "largest_force_eV_per_angstrom": 0.037, "relaxation_settled": true, "thickest_mixed_layer_angstrom": 0.0, "contact_atoms": 47, "contact_atoms_over_3.6_angstrom_from_the_semiconductors": 32, "structure_from_the_learned_potential": {"lattice_angstrom": [[0.0, 5.38, 0.0], [-10.871, -2.69, 0.0], [4.792, 2.541, 37.05]], "species": ["Zr", "Ru", "Ru", "Zr", "Zr", "Ru", "Ru", "Zr", "Ru", "Ru", "Ru", "Zr", "Zr", "Zr", "Zr", "N", "N", "N", "N", "N", "N", "N", "Al", "Al", "Al", "Al", "Al", "Al", "Al", "N", "N", "N", "N", "N", "N", "N", "Al", "Al", "Al", "Al", "Al", "Al", "Al", "N", "N", "N", "N", "N", "N", "N", "Al", "Al", "Al", "Al", "Al", "Al", "Al", "N", "N", "N", "N", "N", "N", "N", "Al", "Al", "Al", "Al", "Al", "Al", "Al", "N", "N", "N", "N", "N", "N", "N", "Al", "Al", "Al", "Al", "Al", "Al", "Al", "N", "N", "N", "N", "N", "N", "N", "Al", "Al", "Al", "Al", "Al", "Al", "Al", "N", "N", "N", "N", "N", "N", "N", "Al", "Al", "Al", "Al", "Al", "Al", "Al", "N", "N", "N", "N", "N", "N", "N", "Al", "Al", "Al", "Al", "Al", "Al", "Al", "N", "N", "N", "N", "N", "N", "N", "Al", "Al", "Al", "Al", "Al", "Al", "Al", "Zr", "Zr", "Zr", "Ru", "Ru", "Zr", "Ru", "Ru", "Zr", "Ru", "Zr", "Zr", "Ru", "Zr", "Ru", "Ru", "Zr", "Zr", "Zr", "Zr", "Ru", "Ru", "Ru", "Ru", "Zr", "Zr", "Zr", "Zr", "Ru", "Ru", "Ru", "Ru"], "cartesian_positions_angstrom": [[-9.764, 1.214, -14.772], [-1.612, 4.484, -14.756], [-9.746, -1.487, -14.688], [-1.636, 1.806, -14.684], [-4.289, -0.248, -14.658], [-4.322, 2.466, -14.635], [-7.035, 0.574, -14.606], [-6.99, 3.28, -14.454], [-3.042, 0.642, -12.53], [-0.571, 2.632, -12.508], [-8.253, 2.42, -12.375], [-0.134, 5.349, -12.303], [-8.799, -0.178, -12.233], [-5.596, 1.188, -12.192], [-3.142, 3.397, -12.101], [-4.681, 2.664, -10.398], [-1.593, 2.698, -10.382], [-3.114, -0.116, -10.366], [-6.212, 0.089, -10.324], [-7.755, 2.724, -10.267], [-0.018, 5.363, -10.173], [-9.254, -0.006, -10.138], [-3.118, 1.69, -9.737], [-4.716, -0.909, -9.718], [-10.871, -0.882, -9.703], [-9.296, 1.812, -9.645], [-1.551, 4.456, -9.637], [-7.703, -0.892, -9.599], [-6.247, 1.848, -9.578], [-3.112, 1.771, -7.843], [-4.666, -0.906, -7.824], [-0.017, 1.806, -7.797], [-1.572, 4.466, -7.773], [-9.306, 1.809, -7.752], [-6.206, 1.803, -7.737], [-7.736, -0.898, -7.735], [-0.006, 0.007, -7.184], [-9.323, 0.005, -7.182], [-3.116, -0.01, -7.179], [-4.64, 2.69, -7.172], [-1.562, 2.674, -7.174], [-6.197, -0.002, -7.142], [-7.77, 2.694, -7.123], [-9.321, -0.003, -5.286], [-6.202, 0.0, -5.267], [-7.762, 2.689, -5.252], [-3.112, 0.0, -5.293], [-4.649, 2.692, -5.288], [-0.006, -0.0, -5.289], [-1.561, 2.684, -5.287], [-0.001, 1.79, -4.678], [-7.768, -0.892, -4.67], [-9.325, 1.79, -4.675], [-4.655, -0.898, -4.667], [-6.206, 1.795, -4.668], [-1.555, 4.481, -4.681], [-3.105, 1.79, -4.67], [0.0, 1.793, -2.781], [-7.765, -0.897, -2.781], [-9.318, 1.793, -2.781], [-4.659, -0.897, -2.781], [-6.212, 1.793, -2.781], [-1.553, 4.483, -2.781], [-3.106, 1.793, -2.781], [-9.318, 0.0, -2.193], [-6.212, 0.0, -2.193], [-7.765, 2.69, -2.193], [-3.106, 0.0, -2.193], [-4.659, 2.69, -2.193], [0.0, 0.0, -2.193], [-1.553, 2.69, -2.193], [-9.318, 0.0, -0.294], [-6.212, 0.0, -0.294], [-7.765, 2.69, -0.294], [-3.106, 0.0, -0.294], [-4.659, 2.69, -0.294], [0.0, 0.0, -0.294], [-1.553, 2.69, -0.294], [0.0, 1.793, 0.294], [-7.765, -0.897, 0.294], [-9.318, 1.793, 0.294], [-4.659, -0.897, 0.294], [-6.212, 1.793, 0.294], [-1.553, 4.483, 0.294], [-3.106, 1.793, 0.294], [0.0, 1.793, 2.193], [-7.765, -0.897, 2.193], [-9.318, 1.793, 2.193], [-4.659, -0.897, 2.193], [-6.212, 1.793, 2.193], [-1.553, 4.483, 2.193], [-3.106, 1.793, 2.193], [-9.318, 0.0, 2.781], [-6.212, 0.0, 2.781], [-7.765, 2.69, 2.781], [-3.106, 0.0, 2.781], [-4.659, 2.69, 2.781], [0.0, 0.0, 2.781], [-1.553, 2.69, 2.781], [-9.31, -0.006, 4.685], [-6.216, 0.006, 4.708], [-7.761, 2.69, 4.688], [-3.114, 0.006, 4.674], [-4.667, 2.702, 4.69], [0.012, -0.008, 4.692], [-1.554, 2.682, 4.685], [0.01, 1.792, 5.251], [-7.767, -0.907, 5.285], [-9.297, 1.78, 5.268], [-4.658, -0.886, 5.278], [-6.214, 1.804, 5.286], [-1.564, 4.486, 5.229], [-3.121, 1.795, 5.252], [-1.573, 4.489, 7.116], [-3.132, 1.808, 7.154], [-10.862, -0.906, 7.163], [-9.286, 1.76, 7.186], [-4.642, -0.861, 7.202], [-6.208, 1.817, 7.21], [-7.775, -0.924, 7.209], [-10.87, 2.648, 7.648], [-1.569, 2.696, 7.656], [-6.23, 0.008, 7.745], [-4.655, 2.73, 7.769], [-3.073, 0.04, 7.762], [-9.315, -0.024, 7.791], [-7.764, 2.674, 7.832], [-0.028, 5.275, 9.52], [-1.567, 2.67, 9.533], [-6.251, 0.022, 9.626], [-4.645, 2.823, 9.716], [-3.005, 0.098, 9.728], [-9.379, -0.077, 9.763], [-7.774, 2.631, 9.809], [-0.108, 1.645, 10.053], [-4.631, -0.688, 10.201], [-1.498, 4.37, 10.264], [-6.116, 1.778, 10.294], [-9.423, 1.768, 10.315], [-3.096, 1.942, 10.359], [-7.748, -0.911, 10.453], [-2.314, 0.315, 12.765], [-10.269, -0.229, 12.768], [-7.692, 1.776, 12.786], [-2.217, 3.007, 12.803], [-5.027, 0.893, 12.836], [-4.984, 3.562, 12.811], [-10.396, 2.451, 12.826], [-7.652, -0.949, 13.044], [-0.889, 4.057, 15.171], [-3.586, -0.7, 15.183], [-3.574, 1.995, 15.175], [-6.306, 0.005, 15.178], [-0.903, 1.369, 15.202], [-9.079, -1.986, 15.195], [-9.068, 0.722, 15.208], [-6.306, 2.678, 15.21], [-2.237, 0.344, 17.613], [-10.418, -0.296, 17.614], [-4.941, 3.688, 17.58], [-7.68, 1.698, 17.568], [-2.245, 3.035, 17.617], [-10.416, 2.387, 17.616], [-4.944, 1.0, 17.587], [-7.685, -0.995, 17.577], [-0.909, 4.075, 20.065], [-9.035, -2.018, 19.974], [-3.576, 2.016, 20.022], [-6.323, 0.021, 19.946], [-0.89, 1.372, 20.023], [-9.059, 0.672, 19.958], [-3.6, -0.652, 19.994], [-6.309, 2.696, 19.935]]}, "structure_relaxed_in_r2scan": {"lattice_angstrom": [[0.0, 5.38, 0.0], [-10.871, -2.69, 0.0], [4.861, 2.514, 36.935]], "species": ["Zr", "Ru", "Ru", "Zr", "Zr", "Ru", "Ru", "Zr", "Ru", "Ru", "Ru", "Zr", "Zr", "Zr", "Zr", "N", "N", "N", "N", "N", "N", "N", "Al", "Al", "Al", "Al", "Al", "Al", "Al", "N", "N", "N", "N", "N", "N", "N", "Al", "Al", "Al", "Al", "Al", "Al", "Al", "N", "N", "N", "N", "N", "N", "N", "Al", "Al", "Al", "Al", "Al", "Al", "Al", "N", "N", "N", "N", "N", "N", "N", "Al", "Al", "Al", "Al", "Al", "Al", "Al", "N", "N", "N", "N", "N", "N", "N", "Al", "Al", "Al", "Al", "Al", "Al", "Al", "N", "N", "N", "N", "N", "N", "N", "Al", "Al", "Al", "Al", "Al", "Al", "Al", "N", "N", "N", "N", "N", "N", "N", "Al", "Al", "Al", "Al", "Al", "Al", "Al", "N", "N", "N", "N", "N", "N", "N", "Al", "Al", "Al", "Al", "Al", "Al", "Al", "N", "N", "N", "N", "N", "N", "N", "Al", "Al", "Al", "Al", "Al", "Al", "Al", "Zr", "Zr", "Zr", "Ru", "Ru", "Zr", "Ru", "Ru", "Zr", "Ru", "Zr", "Zr", "Ru", "Zr", "Ru", "Ru", "Zr", "Zr", "Zr", "Zr", "Ru", "Ru", "Ru", "Ru", "Zr", "Zr", "Zr", "Zr", "Ru", "Ru", "Ru", "Ru"], "cartesian_positions_angstrom": [[-9.807, 1.209, -14.764], [-1.642, 4.48, -14.744], [-9.789, -1.483, -14.713], [-1.674, 1.793, -14.657], [-4.35, -0.262, -14.652], [-4.357, 2.462, -14.66], [-7.059, 0.548, -14.648], [-6.994, 3.274, -14.447], [-3.097, 0.67, -12.521], [-0.59, 2.679, -12.476], [-8.288, 2.397, -12.408], [-0.142, 5.37, -12.276], [-8.845, -0.217, -12.221], [-5.648, 1.178, -12.189], [-3.17, 3.425, -12.098], [-4.683, 2.674, -10.351], [-1.587, 2.695, -10.348], [-3.117, -0.103, -10.318], [-6.204, 0.096, -10.283], [-7.757, 2.725, -10.239], [-0.027, 5.363, -10.156], [-9.249, -0.006, -10.121], [-3.121, 1.701, -9.736], [-4.712, -0.899, -9.707], [-10.873, -0.876, -9.708], [-9.292, 1.814, -9.651], [-1.564, 4.454, -9.638], [-7.694, -0.89, -9.6], [-6.243, 1.857, -9.573], [-3.109, 1.778, -7.815], [-4.666, -0.903, -7.792], [-0.013, 1.803, -7.778], [-1.569, 4.467, -7.752], [-9.308, 1.807, -7.738], [-6.206, 1.804, -7.713], [-7.736, -0.896, -7.717], [-0.004, 0.006, -7.191], [-9.321, 0.004, -7.19], [-3.114, -0.006, -7.184], [-4.64, 2.694, -7.173], [-1.559, 2.675, -7.178], [-6.196, 0.001, -7.145], [-7.77, 2.696, -7.132], [-9.32, -0.002, -5.277], [-6.202, 0.002, -5.257], [-7.763, 2.69, -5.247], [-3.11, 0.002, -5.282], [-4.648, 2.693, -5.275], [-0.005, 0.001, -5.28], [-1.559, 2.685, -5.277], [-0.0, 1.791, -4.685], [-7.767, -0.892, -4.678], [-9.324, 1.791, -4.683], [-4.654, -0.896, -4.674], [-6.206, 1.797, -4.676], [-1.554, 4.482, -4.689], [-3.104, 1.791, -4.677], [0.0, 1.793, -2.781], [-7.765, -0.897, -2.781], [-9.318, 1.793, -2.781], [-4.659, -0.897, -2.781], [-6.212, 1.793, -2.781], [-1.553, 4.483, -2.781], [-3.106, 1.793, -2.781], [-9.318, 0.0, -2.193], [-6.212, 0.0, -2.193], [-7.765, 2.69, -2.193], [-3.106, 0.0, -2.193], [-4.659, 2.69, -2.193], [0.0, 0.0, -2.193], [-1.553, 2.69, -2.193], [-9.318, 0.0, -0.294], [-6.212, 0.0, -0.294], [-7.765, 2.69, -0.294], [-3.106, 0.0, -0.294], [-4.659, 2.69, -0.294], [0.0, 0.0, -0.294], [-1.553, 2.69, -0.294], [0.0, 1.793, 0.294], [-7.765, -0.897, 0.294], [-9.318, 1.793, 0.294], [-4.659, -0.897, 0.294], [-6.212, 1.793, 0.294], [-1.553, 4.483, 0.294], [-3.106, 1.793, 0.294], [0.0, 1.793, 2.193], [-7.765, -0.897, 2.193], [-9.318, 1.793, 2.193], [-4.659, -0.897, 2.193], [-6.212, 1.793, 2.193], [-1.553, 4.483, 2.193], [-3.106, 1.793, 2.193], [-9.318, 0.0, 2.781], [-6.212, 0.0, 2.781], [-7.765, 2.69, 2.781], [-3.106, 0.0, 2.781], [-4.659, 2.69, 2.781], [0.0, 0.0, 2.781], [-1.553, 2.69, 2.781], [-9.312, -0.004, 4.677], [-6.22, 0.007, 4.7], [-7.764, 2.69, 4.682], [-3.116, 0.007, 4.667], [-4.67, 2.703, 4.681], [0.009, -0.006, 4.682], [-1.556, 2.685, 4.677], [0.008, 1.793, 5.257], [-7.771, -0.906, 5.293], [-9.302, 1.781, 5.277], [-4.66, -0.885, 5.283], [-6.216, 1.806, 5.293], [-1.565, 4.489, 5.236], [-3.125, 1.798, 5.256], [-1.577, 4.493, 7.113], [-3.137, 1.813, 7.146], [-10.867, -0.906, 7.153], [-9.295, 1.761, 7.182], [-4.648, -0.862, 7.191], [-6.212, 1.819, 7.203], [-7.78, -0.92, 7.205], [-10.875, 2.652, 7.674], [-1.571, 2.698, 7.669], [-6.231, 0.01, 7.761], [-4.66, 2.733, 7.789], [-3.083, 0.044, 7.77], [-9.324, -0.024, 7.812], [-7.771, 2.674, 7.848], [-0.035, 5.286, 9.532], [-1.568, 2.675, 9.525], [-6.246, 0.021, 9.625], [-4.648, 2.819, 9.72], [-3.024, 0.104, 9.703], [-9.38, -0.076, 9.76], [-7.778, 2.629, 9.796], [-0.118, 1.654, 10.083], [-4.63, -0.69, 10.242], [-1.523, 4.379, 10.251], [-6.124, 1.777, 10.308], [-9.424, 1.771, 10.333], [-3.09, 1.944, 10.366], [-7.746, -0.914, 10.461], [-2.291, 0.283, 12.774], [-10.234, -0.234, 12.779], [-7.664, 1.75, 12.81], [-2.175, 2.987, 12.824], [-5.029, 0.84, 12.848], [-4.946, 3.522, 12.83], [-10.355, 2.435, 12.865], [-7.617, -0.974, 13.048], [-0.857, 4.036, 15.161], [-3.565, -0.723, 15.177], [-3.548, 1.962, 15.173], [-6.27, -0.016, 15.182], [-0.859, 1.346, 15.182], [-9.042, -2.011, 15.196], [-9.022, 0.694, 15.227], [-6.277, 2.655, 15.222], [-2.208, 0.319, 17.577], [-10.386, -0.335, 17.573], [-4.912, 3.667, 17.552], [-7.648, 1.672, 17.543], [-2.208, 3.014, 17.562], [-10.385, 2.348, 17.569], [-4.915, 0.98, 17.551], [-7.65, -1.018, 17.549], [-0.873, 4.039, 19.98], [-9.006, -2.056, 19.91], [-3.54, 1.99, 19.956], [-6.298, -0.006, 19.88], [-0.854, 1.337, 19.916], [-9.032, 0.634, 19.883], [-3.568, -0.678, 19.915], [-6.281, 2.673, 19.862]]}}, {"contact_face": "(111)", "contact_strains_percent": [2.9, 2.9], "area_angstrom2": 58.5, "formula": "Al63N63Ru19Zr23", "electron_barrier_eV": 1.95, "hole_barrier_eV": 3.66, "interface_energy_J_per_m2": 2.84, "rough_electron_barrier_at_the_opposite_face_eV": 2.14, "k_mesh": [4, 4, 1], "largest_force_eV_per_angstrom": 0.135, "relaxation_settled": true, "thickest_mixed_layer_angstrom": 0.0, "contact_atoms": 42, "contact_atoms_over_3.6_angstrom_from_the_semiconductors": 30, "structure_from_the_learned_potential": {"lattice_angstrom": [[-1.553, 8.069, 0.0], [-6.212, -5.38, 0.0], [-0.512, -0.875, 36.279]], "species": ["Ru", "Ru", "Ru", "Zr", "Zr", "Zr", "Ru", "Ru", "Ru", "Zr", "Zr", "Zr", "Zr", "Zr", "N", "N", "N", "N", "N", "N", "N", "Al", "Al", "Al", "Al", "Al", "Al", "Al", "N", "N", "N", "N", "N", "N", "N", "Al", "Al", "Al", "Al", "Al", "Al", "Al", "N", "N", "N", "N", "N", "N", "N", "Al", "Al", "Al", "Al", "Al", "Al", "Al", "N", "N", "N", "N", "N", "N", "N", "Al", "Al", "Al", "Al", "Al", "Al", "Al", "N", "N", "N", "N", "N", "N", "N", "Al", "Al", "Al", "Al", "Al", "Al", "Al", "N", "N", "N", "N", "N", "N", "N", "Al", "Al", "Al", "Al", "Al", "Al", "Al", "N", "N", "N", "N", "N", "N", "N", "Al", "Al", "Al", "Al", "Al", "Al", "Al", "N", "N", "N", "N", "N", "N", "N", "Al", "Al", "Al", "Al", "Al", "Al", "Al", "N", "N", "N", "N", "N", "N", "N", "Al", "Al", "Al", "Al", "Al", "Al", "Al", "Ru", "Zr", "Zr", "Zr", "Ru", "Ru", "Ru", "Zr", "Zr", "Zr", "Ru", "Ru", "Ru", "Zr", "Zr", "Zr", "Ru", "Ru", "Ru", "Zr", "Zr", "Zr", "Ru", "Ru", "Ru", "Zr", "Zr", "Zr"], "cartesian_positions_angstrom": [[-4.649, 2.679, -15.593], [-6.2, -1.804, -15.61], [-1.541, -0.907, -15.589], [-6.622, 0.982, -14.629], [-3.574, -2.83, -14.622], [-2.189, 1.819, -14.622], [-5.969, -4.372, -13.966], [-4.092, -0.313, -13.97], [-2.332, 4.657, -13.963], [-1.532, -0.91, -12.818], [-6.2, -1.796, -12.75], [-4.462, 0.844, -11.932], [-3.16, 3.76, -11.928], [-6.338, 3.441, -11.928], [-4.733, -2.791, -10.345], [-6.09, -0.016, -10.347], [-1.604, 2.8, -10.345], [-3.118, 5.363, -10.334], [-7.747, 2.681, -10.334], [-3.113, 0.016, -10.328], [-4.659, 2.689, -10.3], [-1.554, -0.9, -9.706], [-6.319, -3.563, -9.678], [-1.476, 4.56, -9.676], [-4.631, -1.004, -9.673], [-4.699, 4.534, -9.62], [-6.235, 1.729, -9.62], [-3.042, 1.801, -9.616], [-1.553, -0.898, -7.817], [-6.24, -3.586, -7.796], [-1.537, 4.506, -7.795], [-4.646, -0.923, -7.793], [-4.665, 4.485, -7.772], [-6.21, 1.785, -7.773], [-3.101, 1.797, -7.77], [-0.011, 0.0, -7.171], [-3.099, 5.387, -7.171], [-3.102, -0.012, -7.17], [-4.677, -2.702, -7.154], [-4.66, 2.689, -7.155], [-1.554, 2.709, -7.154], [-6.194, -0.01, -7.154], [-4.664, -2.695, -5.28], [-6.206, -0.003, -5.28], [-3.105, -0.003, -5.289], [-4.659, 2.689, -5.281], [-0.002, -0.001, -5.29], [-1.554, 2.695, -5.28], [-3.105, 5.38, -5.29], [-6.216, -3.588, -4.667], [-1.553, 4.486, -4.667], [-4.656, -0.9, -4.667], [-6.213, 1.793, -4.669], [-1.553, -0.897, -4.669], [-3.106, 1.791, -4.67], [-4.658, 4.483, -4.669], [-6.212, -3.586, -2.781], [-1.553, 4.483, -2.781], [-4.659, -0.897, -2.781], [-6.212, 1.793, -2.781], [-1.553, -0.897, -2.781], [-3.106, 1.793, -2.781], [-4.659, 4.483, -2.781], [-4.659, -2.69, -2.193], [-6.212, 0.0, -2.193], [-3.106, 0.0, -2.193], [-4.659, 2.69, -2.193], [0.0, 0.0, -2.193], [-1.553, 2.69, -2.193], [-3.106, 5.38, -2.193], [-4.659, -2.69, -0.294], [-6.212, 0.0, -0.294], [-3.106, 0.0, -0.294], [-4.659, 2.69, -0.294], [0.0, 0.0, -0.294], [-1.553, 2.69, -0.294], [-3.106, 5.38, -0.294], [-6.212, -3.586, 0.294], [-1.553, 4.483, 0.294], [-4.659, -0.897, 0.294], [-6.212, 1.793, 0.294], [-1.553, -0.897, 0.294], [-3.106, 1.793, 0.294], [-4.659, 4.483, 0.294], [-6.212, -3.586, 2.193], [-1.553, 4.483, 2.193], [-4.659, -0.897, 2.193], [-6.212, 1.793, 2.193], [-1.553, -0.897, 2.193], [-3.106, 1.793, 2.193], [-4.659, 4.483, 2.193], [-4.659, -2.69, 2.781], [-6.212, 0.0, 2.781], [-3.106, 0.0, 2.781], [-4.659, 2.69, 2.781], [0.0, 0.0, 2.781], [-1.553, 2.69, 2.781], [-3.106, 5.38, 2.781], [-4.655, -2.697, 4.695], [-6.22, -0.0, 4.694], [-3.102, 0.008, 4.694], [-4.651, 2.686, 4.686], [-0.0, 0.0, 4.744], [-1.554, 2.698, 4.687], [-3.113, 5.375, 4.687], [-6.22, -3.559, 5.259], [-1.567, 4.486, 5.26], [-4.659, -0.896, 5.23], [-6.184, 1.787, 5.258], [-1.572, -0.917, 5.258], [-3.098, 1.805, 5.261], [-4.654, 4.47, 5.261], [-4.658, -0.896, 7.124], [-1.582, 4.491, 7.181], [-4.648, 4.454, 7.182], [-3.086, 1.818, 7.182], [-6.225, -3.541, 7.204], [-6.164, 1.783, 7.201], [-1.585, -0.931, 7.203], [0.002, -0.001, 7.554], [-6.215, -0.045, 7.694], [-4.616, -2.668, 7.695], [-3.144, 0.029, 7.695], [-3.129, 5.336, 7.8], [-1.58, 2.734, 7.8], [-4.609, 2.693, 7.803], [0.002, -0.002, 9.421], [-6.209, -0.05, 9.595], [-4.616, -2.663, 9.596], [-3.152, 0.024, 9.596], [-1.54, 2.767, 9.786], [-3.176, 5.354, 9.79], [-4.599, 2.642, 9.792], [-1.568, -0.848, 9.904], [-6.165, -3.598, 9.902], [-6.243, 1.756, 9.914], [-4.66, -0.896, 10.218], [-1.53, 4.622, 10.49], [-4.789, 4.434, 10.493], [-2.993, 1.705, 10.494], [-0.0, 0.005, 11.704], [-0.561, 2.56, 12.525], [-5.252, 1.914, 12.532], [-3.473, 6.301, 12.528], [-2.619, 0.928, 13.288], [-4.093, -3.563, 13.289], [-7.243, -0.038, 13.286], [-4.649, -0.89, 14.065], [-3.092, 3.592, 14.158], [-6.201, -5.375, 14.365], [-5.173, 1.797, 15.14], [-6.712, -2.689, 15.134], [-2.059, -1.78, 15.136], [-2.626, 0.912, 16.058], [-4.098, -3.543, 16.058], [-7.212, -0.036, 16.058], [-6.205, -5.37, 17.025], [-3.088, 3.597, 16.954], [-4.646, -0.894, 16.958], [-5.17, 1.806, 17.952], [-6.712, -2.689, 17.923], [-2.048, -1.776, 17.919], [-2.594, 0.908, 18.846], [-4.111, -3.581, 18.845], [-7.226, 0.011, 18.846], [-6.24, -5.342, 19.729], [-3.044, 3.625, 19.727], [-4.639, -0.938, 19.725]]}, "structure_relaxed_in_r2scan": {"lattice_angstrom": [[-1.553, 8.069, 0.0], [-6.212, -5.38, 0.0], [-0.512, -0.899, 36.313]], "species": ["Ru", "Ru", "Ru", "Zr", "Zr", "Zr", "Ru", "Ru", "Ru", "Zr", "Zr", "Zr", "Zr", "Zr", "N", "N", "N", "N", "N", "N", "N", "Al", "Al", "Al", "Al", "Al", "Al", "Al", "N", "N", "N", "N", "N", "N", "N", "Al", "Al", "Al", "Al", "Al", "Al", "Al", "N", "N", "N", "N", "N", "N", "N", "Al", "Al", "Al", "Al", "Al", "Al", "Al", "N", "N", "N", "N", "N", "N", "N", "Al", "Al", "Al", "Al", "Al", "Al", "Al", "N", "N", "N", "N", "N", "N", "N", "Al", "Al", "Al", "Al", "Al", "Al", "Al", "N", "N", "N", "N", "N", "N", "N", "Al", "Al", "Al", "Al", "Al", "Al", "Al", "N", "N", "N", "N", "N", "N", "N", "Al", "Al", "Al", "Al", "Al", "Al", "Al", "N", "N", "N", "N", "N", "N", "N", "Al", "Al", "Al", "Al", "Al", "Al", "Al", "N", "N", "N", "N", "N", "N", "N", "Al", "Al", "Al", "Al", "Al", "Al", "Al", "Ru", "Zr", "Zr", "Zr", "Ru", "Ru", "Ru", "Zr", "Zr", "Zr", "Ru", "Ru", "Ru", "Zr", "Zr", "Zr", "Ru", "Ru", "Ru", "Zr", "Zr", "Zr", "Ru", "Ru", "Ru", "Zr", "Zr", "Zr"], "cartesian_positions_angstrom": [[-4.646, 2.679, -15.722], [-6.18, -1.802, -15.633], [-1.519, -0.907, -15.608], [-6.572, 1.002, -14.628], [-3.532, -2.862, -14.62], [-2.22, 1.825, -14.616], [-5.97, -4.372, -13.989], [-4.065, -0.336, -13.991], [-2.3, 4.674, -13.992], [-1.518, -0.911, -12.817], [-6.176, -1.803, -12.727], [-4.476, 0.867, -11.918], [-3.156, 3.742, -11.921], [-6.3, 3.444, -11.929], [-4.727, -2.776, -10.293], [-6.101, -0.014, -10.284], [-1.6, 2.79, -10.289], [-3.114, 5.363, -10.29], [-7.743, 2.688, -10.29], [-3.118, 0.021, -10.279], [-4.658, 2.688, -10.231], [-1.553, -0.896, -9.708], [-6.311, -3.563, -9.677], [-1.479, 4.557, -9.67], [-4.632, -0.996, -9.668], [-4.695, 4.528, -9.62], [-6.231, 1.739, -9.614], [-3.052, 1.804, -9.607], [-1.553, -0.896, -7.789], [-6.238, -3.587, -7.763], [-1.54, 4.506, -7.76], [-4.645, -0.92, -7.757], [-4.664, 4.487, -7.741], [-6.212, 1.788, -7.737], [-3.1, 1.796, -7.733], [-0.012, 0.001, -7.179], [-3.1, 5.39, -7.179], [-3.1, -0.011, -7.177], [-4.676, -2.702, -7.165], [-4.66, 2.691, -7.166], [-1.553, 2.711, -7.164], [-6.193, -0.009, -7.164], [-4.664, -2.696, -5.267], [-6.204, -0.002, -5.266], [-3.105, -0.002, -5.273], [-4.659, 2.69, -5.269], [-0.002, -0.0, -5.274], [-1.554, 2.697, -5.266], [-3.105, 5.381, -5.274], [-6.217, -3.588, -4.681], [-1.551, 4.488, -4.681], [-4.656, -0.901, -4.681], [-6.212, 1.794, -4.684], [-1.553, -0.897, -4.682], [-3.106, 1.793, -4.684], [-4.658, 4.483, -4.683], [-6.212, -3.586, -2.781], [-1.553, 4.483, -2.781], [-4.659, -0.897, -2.781], [-6.212, 1.793, -2.781], [-1.553, -0.897, -2.781], [-3.106, 1.793, -2.781], [-4.659, 4.483, -2.781], [-4.659, -2.69, -2.193], [-6.212, 0.0, -2.193], [-3.106, 0.0, -2.193], [-4.659, 2.69, -2.193], [0.0, 0.0, -2.193], [-1.553, 2.69, -2.193], [-3.106, 5.38, -2.193], [-4.659, -2.69, -0.294], [-6.212, 0.0, -0.294], [-3.106, 0.0, -0.294], [-4.659, 2.69, -0.294], [0.0, 0.0, -0.294], [-1.553, 2.69, -0.294], [-3.106, 5.38, -0.294], [-6.212, -3.586, 0.294], [-1.553, 4.483, 0.294], [-4.659, -0.897, 0.294], [-6.212, 1.793, 0.294], [-1.553, -0.897, 0.294], [-3.106, 1.793, 0.294], [-4.659, 4.483, 0.294], [-6.212, -3.586, 2.193], [-1.553, 4.483, 2.193], [-4.659, -0.897, 2.193], [-6.212, 1.793, 2.193], [-1.553, -0.897, 2.193], [-3.106, 1.793, 2.193], [-4.659, 4.483, 2.193], [-4.659, -2.69, 2.781], [-6.212, 0.0, 2.781], [-3.106, 0.0, 2.781], [-4.659, 2.69, 2.781], [0.0, 0.0, 2.781], [-1.553, 2.69, 2.781], [-3.106, 5.38, 2.781], [-4.649, -2.694, 4.678], [-6.22, -0.006, 4.678], [-3.107, 0.011, 4.678], [-4.649, 2.688, 4.675], [-0.0, 0.0, 4.707], [-1.557, 2.699, 4.675], [-3.112, 5.371, 4.675], [-6.218, -3.559, 5.258], [-1.566, 4.485, 5.285], [-4.659, -0.897, 5.252], [-6.185, 1.785, 5.258], [-1.574, -0.916, 5.258], [-3.098, 1.804, 5.285], [-4.654, 4.471, 5.286], [-4.659, -0.896, 7.132], [-1.578, 4.491, 7.195], [-4.654, 4.459, 7.196], [-3.087, 1.811, 7.195], [-6.226, -3.539, 7.15], [-6.164, 1.782, 7.15], [-1.587, -0.932, 7.149], [-0.0, -0.0, 7.552], [-6.208, -0.025, 7.74], [-4.639, -2.674, 7.74], [-3.129, 0.01, 7.74], [-3.129, 5.357, 7.837], [-1.562, 2.722, 7.836], [-4.627, 2.682, 7.836], [0.001, -0.002, 9.369], [-6.201, -0.031, 9.622], [-4.64, -2.665, 9.624], [-3.136, 0.006, 9.622], [-1.528, 2.748, 9.801], [-3.169, 5.373, 9.803], [-4.622, 2.64, 9.801], [-1.528, -0.812, 10.054], [-6.153, -3.651, 10.05], [-6.295, 1.771, 10.05], [-4.658, -0.895, 10.326], [-1.527, 4.617, 10.494], [-4.788, 4.44, 10.49], [-3.004, 1.706, 10.492], [0.001, -0.001, 11.905], [-0.644, 2.62, 12.588], [-5.168, 1.946, 12.584], [-3.497, 6.19, 12.59], [-2.664, 0.929, 13.279], [-4.071, -3.538, 13.298], [-7.231, -0.085, 13.289], [-4.653, -0.898, 14.077], [-3.096, 3.584, 14.292], [-6.199, -5.391, 14.383], [-5.167, 1.774, 15.17], [-6.71, -2.69, 15.17], [-2.073, -1.783, 15.175], [-2.613, 0.875, 16.098], [-4.123, -3.556, 16.103], [-7.201, -0.024, 16.102], [-6.201, -5.38, 17.067], [-3.079, 3.582, 16.994], [-4.636, -0.907, 16.971], [-5.157, 1.788, 17.963], [-6.701, -2.709, 17.952], [-2.038, -1.795, 17.95], [-2.594, 0.891, 18.848], [-4.094, -3.606, 18.856], [-7.206, -0.001, 18.854], [-6.241, -5.36, 19.757], [-3.025, 3.602, 19.739], [-4.619, -0.964, 19.734]]}}], "notes_on_the_results": {"notes": ["the search could add or remove atoms at the chemical potentials given, as if from a reservoir, and the interface energy includes what that gained; had the two crystals been their only source, with pure elements left over, the same cells would give 2.73 J/m², or less if those elements reacted in turn"]}, "run_times": ["structure search with the learned potential PET-MAD, 3 runs (168 to 214 atoms): 820 to 981 s each on 16 vCPUs (AMD EPYC).", "r²SCAN relaxation in our DFT code, 3 runs (168 to 214 atoms): 233 to 630 s each on 16 vCPUs (AMD EPYC, Intel Xeon).", "r²SCAN single point in our DFT code (214 atoms): 864 s on 16 vCPUs (AMD EPYC).", "r²SCAN single point in our DFT code, 2 runs (168 to 173 atoms): 131 to 285 s each on 16 vCPUs (AMD EPYC)."]}